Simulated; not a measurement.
{"formula": "SrTe2F10", "space_group": "C2/c", "property": "point defect", "of": {"defect": "Al on Te's site"}, "method": {"name": "r²SCAN+rVV10 supercell at one k-point, searched from several starting structures in PBEsol, corrected for its size, and set against HSE06's band edges", "program": "VASP 6.6.1, with our DFT code for the band edges and the permittivity, and pydefect 0.10.1 for the correction", "known_error": "Twenty-four acceptors' levels were 0.26 eV from measured ones on average, and mostly too deep; formation energies were 0.5 eV off for Schottky and Frenkel pairs, nearly all in halides, and a like calculation of neutral oxygen vacancies was 0.8 eV off."}, "notes": ["Charges from +3 to −3 were calculated, in a supercell of 78 atoms whose images lie 9.8 Å apart. There, at one mean-value k-point, away from Γ, VASP relaxed 19 defect structures with PBEsol, and then, with r²SCAN+rVV10, the best at each charge that the defect held. A relaxation stops, often at its first step in the second functional, once it is predicted to gain under 4 meV more in the first or 8 meV in the second, and that gain is counted. One that runs out of steps may have up to 50 meV left. The size correction (after Kumagai and Oba) uses a static permittivity of 7.6 to 13.2 by axis.", "Only the nearest neighbours are listed, so longer bonds may be left out.", "The remaining notes are on the crystal's structure and ground state.", "The gap of a halide in r²SCAN+rVV10 is typically 25 to 35% too narrow, by our tests."], "caution": "Some of these results are doubtful; see the notes after them.", "structure": {"cell": {"a": 16.938, "b": 4.642, "c": 9.758, "beta": 110.91}, "sites": [["Sr", "4e", 0, 0.0509, 0.25], ["Te", "8f", 0.1578, 0.4648, 0.5598], ["F", "8f", 0.0587, 0.251, 0.5502], ["F", "8f", 0.0692, 0.4181, 0.8636], ["F", "8f", 0.1055, 0.2657, 0.1567], ["F", "8f", 0.1653, 0.1006, 0.4532], ["F", "8f", 0.2019, 0.2629, 0.7459]], "relaxed_in": "r²SCAN+rVV10", "starting_structure": "a calculated one from the Open Quantum Materials Database"}, "values": {"stable_charges": null, "transition_levels": null, "formation_energy_with_fermi_level_at_valence_band_top_eV": null, "formation_energy_with_fermi_level_in_mid_gap_eV": null}, "ground_state": {"method": "r²SCAN+rVV10", "program": "our DFT code", "energy_above_hull_meV_per_atom": 0, "magnetic_order": "none"}, "notes_on_the_results": {"notes": ["The band edges are HSE06's, by our DFT code, 6.6 eV apart. Aligned by the mean electrostatic potential, HSE06's valence-band top lies 0.64 eV below r²SCAN+rVV10's, and its conduction-band bottom 0.41 eV above r²SCAN+rVV10's, whose gap is 5.51 eV with the supercell's settings. These values leave out spin–orbit coupling, which narrows the ground state's gap by 0.10 eV. Unless it is said below, a deep level stays put while those edges move, so its depth changes by that edge's shift.", "The defect's levels aren't settled, since at a charge of +3, +2 and −3 the whole cell rearranged.", "The study goes on without counting those runs of the defect, so none of the numbers below is settled. That leaves no calculated state at a charge of +3, +2 and −3, though one there may be stable. It may lie far lower, so any formation energy below may be far too high, and any charge beyond those that were calculated is a guess. As the Fermi level rises through the gap, the defect's charge goes from 0 to −1, then −2. (0/−1) lies 2.03 eV above the valence-band top and 4.52 eV below the conduction-band bottom: its hole traps itself on a pair of F that were 2.54 Å apart. That comes from the closed shell's own orbital, counted from the band edge, which avoids the self-interaction that spreads such a carrier. This level moves with that edge, so HSE06's shift is no part of its depth. (−1/−2) lies 5.37 eV above the valence-band top and 1.19 eV below the conduction-band bottom.", "At a charge of −2, with one unpaired electron and 65% of the atoms' spin on one Te, it has 5 F at 1.73 to 1.80 Å, where Te had 5 F at 1.92 to 2.04 Å, and lies 0.6 Å off the site. At a charge of −1, it has 5 F at 1.73 to 1.81 Å, where Te had 5 F at 1.92 to 2.04 Å, and lies 0.6 Å off the site. At a charge of 0 the defect has the trapped hole. It is shared by two F, which close from 2.54 to 1.98 Å and hold 52% and 46% of its orbital.", "Formation energy, not settled: 0.58 eV with the Fermi level in mid-gap (1.82 eV at the valence-band top and −3.89 eV at the conduction-band bottom), under the conditions of growth that favour the defect most, with chemical potentials, counted from the elements at 0 K, of −9.52 eV for Al and −3.34 eV for Te, in equilibrium with solid AlF₃ from the Materials Project, solid TeF₆ from the Materials Project and solid SrAlF₅ from the Materials Project. Where the energy is below zero, the defect would form until it had moved the Fermi level.", "At a charge of 0 the defect can capture an electron from the conduction-band bottom, which frees 4.52 eV. Its luminescence isn't settled, since its levels aren't, so these numbers are only for information. The atoms then move, by 8.3 amu^½ Å in mass-weighted distance, and give 2.45 eV to phonons, so the emission peaks at 2.07 eV. Of that relaxation, 0.59 eV is the correction for the cell's size, mostly for the ions' polarisation beyond it. The motion and its forces are only those within the cell. By the forces that set off that motion, the phonons' mean energy is 57 meV, and so the Huang–Rhys factor is 43. That makes the band 0.88 eV wide at half its height in the cold, and 0.98 eV at 300 K. The two states' parabolas cross 0.44 eV up, which is the classical barrier to capture without light. Any error in HSE06's gap passes into these energies.", "At a charge of +3, +2, +1 and −3 at least one starting structure didn't settle, or rearranged the whole cell, and is left out. At a charge of +1, r²SCAN+rVV10's own state would be stable. It is left out, since this method can't put a further hole's energy on the same footing as the trapped first one's, so the defect may well turn positive.", "These further numbers aren't settled. States at a charge of +3, +2 and −3 aren't counted, since the whole cell rearranged. A state at a charge of +1 isn't counted, since this method can't put a further, loosely held hole on the same footing as the trapped first one. If they are counted, then by r²SCAN+rVV10's own states, at +3, +2, +1, 0, −1, −2 and −3, without the trapped one, (+3/+1) lies 0.99 eV above the valence-band top, (+1/−1) lies 1.74 eV above the valence-band top, (−1/−3) lies 1.55 eV below the conduction-band bottom and the uncounted state at a charge of +2 misses being stable by 0.23 eV."]}, "run_times": {"this_property": ["Our DFT code, r²SCAN single point (26 atoms, 36 k-points): 19 s on 4 vCPUs (AMD EPYC).", "Our DFT code, r²SCAN single point (26 atoms, 108 k-points): 11 s on 16 vCPUs (AMD EPYC).", "Our DFT code, r²SCAN single point with band energies, 3 runs (26 atoms, 36 k-points): from 8 s (bands at 15 k-points) to 17 s (bands at 33 k-points) on 16 vCPUs (AMD EPYC), summing to 38 s.", "Our DFT code, HSE06 single point with band energies (26 atoms, 16 k-points, bands at 4 k-points): 89 s on 16 vCPUs (AMD EPYC).", "Our DFT code, r²SCAN single point with band energies (26 atoms, 60 k-points, bands at 4 k-points): 8 s on 16 vCPUs (AMD EPYC).", "Our DFT code, r²SCAN DFPT Γ-point phonons, permittivity and Born charges with their ground state (26 atoms, 36 k-points, further k-points of its own for the field's response): 61 s on 16 vCPUs (AMD EPYC).", "pydefect, finite-size charge corrections, 31 runs: 2 to 4 s each on 4 vCPUs, summing to 80 s.", "Its runs, timed or not, include those on the perfect crystal, and any on an element, but not those behind its hull of competing phases."]}}